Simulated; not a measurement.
{"formula": "CaTa2O(P4O13)(P2O7)", "space_group": "C2/m", "property": "point defect", "of": {"defect": "N on O's site", "site": ["O", "8j", 0.0943, 0.3815, 0.9722]}, "method": {"name": "HSE06 supercell at one k-point, with the atoms held where r²SCAN left them after a search in PBEsol, and corrected for its size", "program": "VASP 6.6.1, with our DFT code for the band gap and the permittivities, and pydefect 0.10.1 for the correction"}, "notes": ["Each charge's spin was chosen at a k-point that splits degenerate levels, and in PBEsol unless another came close there, so a higher one may be the true one. Only the nearest neighbours are listed, so longer bonds may be left out.", "The remaining notes are on the crystal's structure and ground state.", "In a wide-gap oxide of Ti, V, Nb, Ta, Mo or W, the gap in r²SCAN is typically 0 to 15% below the measured edge of absorption, by our tests."], "caution": "Some of these results are doubtful; see the notes after them.", "values": {"host_band_gap_eV": 4.82, "stable_charges": [1, 0, -1], "transition_levels": [{"charges": "+1/0", "above_valence_band_eV": 0.91, "below_conduction_band_eV": 3.9}, {"charges": "0/-1", "above_valence_band_eV": 1.7, "below_conduction_band_eV": 3.12}]}, "structure": {"cell": {"a": 13.312, "b": 10.642, "c": 12.413, "beta": 96.08}, "sites": [["Ca", "4i", 0.2248, 0, 0.6334], ["Ta", "4g", 0, 0.2444, 0], ["Ta", "4i", 0.2867, 0, 0.3209], ["P", "4i", 0.1403, 0, 0.9088], ["P", "4i", 0.3434, 0, 0.043], ["P", "8j", 0.0597, 0.2644, 0.6027], ["P", "8j", 0.1108, 0.2399, 0.267], ["O", "4h", 0, 0.3321, 0.5], ["O", "4i", 0.1265, 0, 0.7896], ["O", "4i", 0.2595, 0, 0.9428], ["O", "4i", 0.2779, 0, 0.4601], ["O", "4i", 0.2974, 0, 0.1463], ["O", "8j", 0.0245, 0.1956, 0.3385], ["O", "8j", 0.0573, 0.2386, 0.1497], ["O", "8j", 0.0943, 0.3815, 0.9722], ["O", "8j", 0.0988, 0.1161, 0.9647], ["O", "8j", 0.1014, 0.3701, 0.6764], ["O", "8j", 0.1306, 0.1702, 0.5689], ["O", "8j", 0.1518, 0.364, 0.2991], ["O", "8j", 0.185, 0.1312, 0.2774]], "relaxed_in": "r²SCAN", "starting_structure": "a guess, made by putting other elements into another crystal's structure, and relaxing or resizing it with learned potentials"}, "ground_state": {"method": "r²SCAN", "program": "our DFT code", "energy_above_hull_meV_per_atom": 0, "magnetic_order": "none"}, "notes_on_the_results": {"notes": ["Charges from +1 to −1 were calculated, in a supercell of 120 atoms whose images lie 10.6 Å apart. There, at one mean-value k-point, away from Γ, VASP relaxed twelve defect structures with PBEsol, and then, with r²SCAN, the best at each charge that the defect held. A relaxation stops, often at its first step in the second functional, once it is predicted to gain under 4 meV more in the first or 8 meV in the second, and that gain is counted. One that runs out of steps may have up to 50 meV left. The size correction (after Kumagai and Oba) uses a static permittivity of 6.7 to 7.9 by axis. Of three sites it is on the one that is lowest at a charge of −1, by 0.07 and 1.98 eV in PBEsol. Its other charges were started only there, and on another site its levels may differ. Of the 13 sites that O has, only three were calculated.", "VASP then ran HSE06 on three of the defect's structures and on the perfect cell, with the atoms held. Those are the states that were stable in r²SCAN or might become so, and the hybrid hasn't tested any other charge. The valence-band top is the perfect cell's highest level, moved by r²SCAN's step from its k-point to the true top, and the gap of 4.8 eV is HSE06's by our DFT code. These values leave out spin–orbit coupling, which narrows the ground state's gap by 0.04 eV.", "As the Fermi level rises through the gap, the defect's charge goes from +1 to 0, then −1. (+1/0) lies 0.91 eV above the valence-band top and 3.90 eV below the conduction-band bottom. (0/−1) lies 1.70 eV above the valence-band top and 3.12 eV below the conduction-band bottom.", "Counting from the valence-band top, the study from r²SCAN's energies, in the same gap, has (+1/0) at 0.95 eV; (0/−1) at 1.82 eV.", "At a charge of −1, it has 1 P at 1.56 Å and 1 Ta at 1.85 Å, where O had 1 P at 1.53 Å and 1 Ta at 1.98 Å. At a charge of 0, with one unpaired electron and 71% of the atoms' spin on one N, it has 1 P at 1.60 Å and 1 Ta at 2.03 Å, where O had 1 P at 1.53 Å and 1 Ta at 1.98 Å. At a charge of +1, with two unpaired electrons and 73% of the atoms' spin on one N, it has 1 P at 1.67 Å and 1 Ta at 2.20 Å, where O had 1 P at 1.53 Å and 1 Ta at 1.98 Å.", "At a charge of +1, HSE06 leaves a force of 0.7 eV/Å, net of any in the perfect cell, on an atom, so that state might gain up to some tenths of an eV by relaxing.", "In the study in r²SCAN, the last hole at a charge of +1 is bound hardly more deeply, if at all, than one that traps itself in the perfect crystal, which gains 1.19 eV with its self-interaction avoided. So it may belong or pass to the host, and that charge may not be stable. In such a compound of Ta, HSE06's gap may be too wide as well as too narrow, and the levels' depths err with it."], "on_the_method": {"known_error": "Only two deep acceptors' levels were checked, which were 0.06 and 0.13 eV deeper than measured."}}, "run_times": {"this_property": ["Our DFT code, r²SCAN single point (60 atoms, 16 k-points): 8 s on 16 vCPUs (AMD EPYC).", "Our DFT code, HSE06 single point with band energies (60 atoms, 9 k-points, bands at 1 k-point): 4.2 min on 32 vCPUs (Intel Xeon).", "Our DFT code, r²SCAN single point with band energies (60 atoms, 30 k-points, bands at 4 k-points): 17 s on 16 vCPUs (AMD EPYC).", "Our DFT code, r²SCAN DFPT Γ-point phonons, permittivity and Born charges with their ground state (60 atoms, 16 k-points, further k-points of its own for the field's response): 7.6 min on 16 vCPUs (Intel Xeon).", "pydefect, finite-size charge corrections, 13 runs: 2 to 3 s each on 4 vCPUs, summing to 35 s.", "Its runs, timed or not, include those on the perfect crystal, and the semilocal search for the defect's structures."]}}